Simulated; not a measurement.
{"formula": "NdRhGe2", "space_group": "Cmcm", "property": "relaxed structure and formation energy", "method": {"name": "r²SCAN", "program": "our DFT code", "known_error": "On compounds of trivalent lanthanides with 4f in the core in our tests, it missed measured volumes by 1.5% and five formation enthalpies by 0.1 eV per atom on average. Its competing phases and elements may have used one too. Put on one zero, their energies agreed within 0.13 meV per atom in nine of ten, but about one magnetic run in fifty ended in another state."}, "notes": ["A learned potential took the relaxation's first steps, and DFT finished it. No distortion of lower symmetry was looked for, except any that an order of spins or orbitals brings, so the crystal may be unstable against one.", "The hull is built from a list of measured and predicted phases of these elements, in the same method. Most of those were relaxed by a learned potential and then loosely by DFT, which in a few left the potential's cell as it was.", "The states at the Fermi level are averaged over about 0.1 eV.", "A label such as Ge1 counts that element's sites, in the structure's order.", "The formation energy is relative to double hcp Nd, fcc Rh and diamond Ge.", "Nd is calculated as trivalent, with its 4f electrons held in the core, so their moment and levels are left out. Its PAW file is pslibrary's, regenerated with an added f projector that was set by agreement with VASP.", "Holding 4f in the core leaves false steps in formation energy from one lanthanide to the next. The energy above the hull mostly cancels these steps. A frozen 4f shell overstates the lanthanides' contraction. In our r²SCAN tests against measured cells, insulators' volumes were typically 2% too large with Pr or Nd and 1 to 2% too small with Dy to Tm, against 0.5% too large with Y, La or Lu."], "caution": "Some of these results are doubtful; see the notes after them.", "structure": {"cell": {"a": 4.329, "b": 17.004, "c": 4.347}, "sites": [["Nd", "4c", 0, 0.1077, 0.25], ["Rh", "4c", 0, 0.3194, 0.25], ["Ge", "4c", 0, 0.4598, 0.25], ["Ge", "4c", 0, 0.7493, 0.25]], "relaxed_in": "r²SCAN", "before_relaxation": {"source": "a calculated one from the Materials Project", "space_group": "Cmcm", "cell": {"a": 4.334, "b": 17.065, "c": 4.334}, "sites": [["Nd", "4c", 0, 0.1087, 0.25], ["Rh", "4c", 0, 0.3196, 0.25], ["Ge", "4c", 0, 0.4594, 0.25], ["Ge", "4c", 0, 0.7495, 0.25]]}}, "values": {"formation_energy_eV_per_atom": -0.897, "energy_above_hull_meV_per_atom": 0, "band_gap_eV": 0.0, "states_at_fermi_level_per_eV_per_atom": 0.45, "unenhanced_sommerfeld_coefficient_mJ_per_K2_per_mol_of_atoms": 1.06, "density_g_per_cm3": 8.15, "volume_Å3_per_atom": 20.0, "magnetic_order_without_4f_moments": "none", "dimensions_of_bonding": 3, "is_polar": false, "nearest_neighbours_Å": {"Rh–Ge": 2.39, "Nd–Ge": 3.24}, "neighbours": {"Nd": "10 Ge at 3.24 to 3.32 Å and 4 Rh at 3.31 Å", "Rh": "5 Ge (1 at 2.39 and 4 at 2.47 Å) and 4 Nd at 3.31 Å", "Ge1": "1 Rh at 2.39 Å, 2 Ge at 2.57 Å and 6 Nd (4 at 3.27 and 2 at 3.32 Å)", "Ge2": "4 Rh at 2.47 Å, 4 Ge at 3.07 Å and 4 Nd (2 at 3.24 and 2 at 3.26 Å)"}, "shortest_distances_of_other_pairs_Å": {"Rh–Rh": 3.87}, "lowest_mixture_of_other_formulas": [{"formula": "Nd2Rh3Ge5", "space_group": "Ibam", "share_of_atoms": 0.625, "formation_energy_eV_per_atom": -0.871, "structure_is_from": "the Materials Project"}, {"formula": "Nd2RhGe3", "space_group": "P6/mmm", "share_of_atoms": 0.375, "formation_energy_eV_per_atom": -0.93, "structure_is_by_analogy": true}], "energy_above_that_mixture_meV_per_atom": -4}, "notes_on_the_results": {"notes": ["Learned potentials relaxed some other structures of this formula and put them higher, and DFT didn't calculate them, so one may still be lower. The nearest is in space group Immm, and is estimated to lie about 15 meV per atom higher.", "The relaxed crystal is itself among the listed phases, one from the Materials Project, and the Materials Project or the COD lists a sample in its space group.", "No lower state came from starting with parallel or opposed spins."]}, "run_times": {"relaxation_and_ground_state": ["The learned potential PET-OMat, first guess at the structure, which DFT may not use (8 atoms): 9 s on 4 vCPUs (AMD EPYC).", "Our DFT code, r²SCAN single point, 9 runs (8 atoms): from 9 s (196 k-points, light settings) to 29 s (196 k-points, spin-polarised, light settings) on 4 vCPUs (AMD EPYC), summing to 2.4 min.", "Our DFT code, r²SCAN single point, 4 runs (16 atoms, spin-polarised, light settings): from 14 s to 19 s (both of those: 98 k-points) on 16 vCPUs (AMD EPYC), summing to 62 s.", "Our DFT code, r²SCAN relaxation, 2 runs (8 atoms, 5 steps): 10 s (280 k-points) and 15 s (512 k-points) on 16 vCPUs (AMD EPYC).", "Our DFT code, r²SCAN single point with band energies (8 atoms, 270 k-points, bands at 236 k-points): 11 s on 16 vCPUs (AMD EPYC).", "Together these used 36 vCPU-minutes."]}}